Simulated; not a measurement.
{"formula": "P4ON6", "space_group": "Pnnm", "property": "point defect", "of": {"defect": "interstitial O"}, "method": {"name": "HSE06 supercell at one k-point, with the atoms held where r²SCAN left them after a search in PBEsol, and corrected for its size", "program": "VASP 6.6.1, with our DFT code for the band gap and the permittivities, and pydefect 0.10.1 for the correction", "known_error": "This sort of defect wasn't checked systematically, but donors' levels deeper than 0.1 eV were 0.3 eV from measured ones on average, and anion vacancies' 0.5 eV."}, "notes": ["Charges from +2 to −2 were calculated, in a supercell of 88 atoms whose images lie 11.5 Å apart. There, at one mean-value k-point, away from Γ, VASP relaxed 16 defect structures with PBEsol, and then, with r²SCAN, the best at each charge that the defect held. A relaxation stops, often at its first step in the second functional, once it is predicted to gain under 4 meV more in the first or 8 meV in the second, and that gain is counted. One that runs out of steps may have up to 50 meV left. The size correction (after Kumagai and Oba) uses a static permittivity of 6.0 to 7.6 by axis.", "Each charge's spin was chosen at a k-point that splits degenerate levels, and in PBEsol unless another came close there, so a higher one may be the true one. Only its likeliest places were calculated, so a lower one may have been missed. Only the nearest neighbours are listed, so longer bonds may be left out.", "The remaining notes are on the crystal's structure and ground state.", "The gap in r²SCAN is typically 20 to 30% too narrow, by our tests."], "caution": "Some of these results are doubtful; see the notes after them.", "structure": {"cell": {"a": 6.115, "b": 6.859, "c": 6.839}, "sites": [["P", "4e", 0, 0, 0.1859], ["P", "4g", 0.2057, 0.36, 0], ["O", "2c", 0, 0.5, 0], ["N", "4g", 0.1021, 0.137, 0], ["N", "8h", 0.1754, 0.8795, 0.2986]], "relaxed_in": "r²SCAN", "starting_structure": "a calculated one from the Materials Project"}, "values": {"host_band_gap_eV": 6.02, "stable_charges": [1, 0, -2], "transition_levels": [{"charges": "+1/0", "above_valence_band_eV": 1.51, "below_conduction_band_eV": 4.51}, {"charges": "0/-2", "above_valence_band_eV": 2.19, "below_conduction_band_eV": 3.83}]}, "ground_state": {"method": "r²SCAN", "program": "our DFT code", "energy_above_hull_meV_per_atom": 0, "magnetic_order": "none"}, "notes_on_the_results": {"notes": ["VASP then ran HSE06 on five of the defect's structures and on the perfect cell, with the atoms held. Those are the states that were stable in r²SCAN or might become so, and the hybrid hasn't tested any other charge. The valence-band top is the perfect cell's highest level, moved by r²SCAN's step from its k-point to the true top, and the gap of 6.0 eV is HSE06's by our DFT code.", "As the Fermi level rises through the gap, the defect's charge goes from +1 to 0, then −2. (+1/0) lies 1.51 eV above the valence-band top and 4.51 eV below the conduction-band bottom. (0/−2) lies 2.19 eV above the valence-band top and 3.83 eV below the conduction-band bottom. It takes more than one electron at once (negative U), and there the charge −1 lies 0.34 eV higher.", "Counting from the valence-band top, the study from r²SCAN's energies, in the same gap, has (+1/0) at 1.50 eV; (0/−2) at 2.10 eV.", "At a charge of −2, it has 1 P at 1.48 Å, and one P atom has moved 1.0 Å towards it. At a charge of 0, it has 1 N at 1.44 Å. At a charge of +1, with one unpaired electron and 93% of the atoms' spin on one O and one N, it has 1 N at 1.30 Å.", "HSE06 often makes so wide a gap too narrow, by a few tenths of an eV or, in the widest, by over 2 eV, so levels may lie further from one edge or both than is given, and one just inside the true gap may be missed."]}, "run_times": {"this_property": ["Our DFT code, r²SCAN single point (22 atoms, 36 k-points): 8 s on 4 vCPUs (AMD EPYC).", "Our DFT code, HSE06 single point with band energies (22 atoms, 3×3×3 k-mesh, bands at 7 k-points): 84 s on 16 vCPUs (AMD EPYC).", "Our DFT code, r²SCAN single point with band energies (22 atoms, 90 k-points, bands at 4 k-points): 13 s on 4 vCPUs (AMD EPYC).", "Our DFT code, r²SCAN DFPT Γ-point phonons, permittivity and Born charges with their ground state (22 atoms, 36 k-points, further k-points of its own for the field's response): 30 s on 16 vCPUs (AMD EPYC).", "pydefect, finite-size charge corrections, 19 runs: 2 to 3 s each on 4 vCPUs (AMD EPYC), summing to 43 s.", "Its runs, timed or not, include those on the perfect crystal, and the semilocal search for the defect's structures."]}}